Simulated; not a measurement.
{"material": "ScNiGa₂ on O-terminated diamond(001)", "family": "contacts to diamond", "design": {"semiconductor": "diamond", "face": "(001)", "contact": "ScNiGa2", "termination": "O"}, "name": "ScNiGa₂ on O-terminated diamond(001)", "semiconductor": "diamond", "semiconductor_face": "(001)", "contact": "ScNiGa2", "contact_structure": "relaxed from COD 1522446", "contact_space_group": "Cmcm", "spin": "none, so any magnetic order is left out", "terminating_element": "O", "segregated_element": null, "method": "Periodic cells of alternating semiconductor and contact, each with two interfaces and its own orientation of the contact, which takes the strain. The learned potential PET-MAD chose each cell's endings and arrangement. Our DFT code then relaxed all but the semiconductor's middle in r²SCAN (PAW, 480 eV). A barrier joins r²SCAN's Fermi level to the bulk's HSE06 band edges through the electrostatic potential in that middle, with spin–orbit coupling in the valence edge. It and the interface energy are means of the cell's two interfaces. The interface energy is against the bulk semiconductor and the strained contact, whose strain energy is the learned potential's, at the chemical potentials given, which are in the middle of any range that is left free, and against the pure element for any added atoms. That with no reservoir has each cell at the potentials that favour it least, of those that the two crystals allow. A relaxation has settled once its forces are under 0.12 eV/Å and the next step promises under 0.03 eV, or once they are under 0.35 eV/Å and two steps have gained under 0.03 eV.", "check_against_measurements": {"summary": "This method failed its comparison with measurements on such contacts. Against published hole barriers of 38 contacts on bare or terminated diamond, it was 0.62 eV off (root mean square), and 0.31 eV too high on average. The difference between two contacts or terminations was 0.66 eV off, which ties with the 0.67 eV of predicting none. Compounds and interface energies are unchecked. That comparison came before terminated faces were made to keep their order, and a rerun of most of those cases was no better. The calculated gap is 5.30 eV, against a measured 5.47 (as quoted by Baumann and Nemanich, Journal of Applied Physics 83, 2072, 1998). So these values are this method's, and aren't known to be a real contact's.", "properties": {}}, "notes": ["with one cell, the barrier is that of the arrangement found, and another search could give a different one", "the interface energy includes the added atoms' binding, against their own gas or crystal, so it can be negative", "every interface is clean and at 0 K; the search lets the outer 3 to 4 Å of each crystal mix, which for a reactive metal can take up most or all of the contact, as that may be only 11 Å thick", "the search is short and can miss the lowest arrangement, and the barriers have no image lowering or band bending", "the k-mesh is shifted to leave out the zone's centre, so states at a band's very edge aren't sampled; a negative barrier means that the Fermi level lies in the band, and its size is rough", "VASP supplied the band edges' small steps from the k-mesh to the true extrema, and the spin–orbit shift", "each face has one terminating atom for each of its outer atoms, and the search favoured arrangements that keep that layer on it under the contact"], "electron_barrier_eV": 3.46, "hole_barrier_eV": 1.84, "hse06_band_gap_eV": 5.3, "interface_energy_J_per_m2": -5.58, "interface_energy_with_no_reservoir_J_per_m2": -4.41, "values_are": "means over the cells", "cells_without_a_result": 0, "barrier_standard_error_eV": 0.52, "barrier_standard_error_is": "from the 0.52 eV by which such a contact's cells usually scatter", "chemical_potentials_against_the_elements_eV": {"C": 0.0, "Sc": -0.93, "Ni": -0.93, "Ga": -0.46}, "cells": [{"contact_face": "(010)", "contact_strains_percent": [5.7, -6.8], "area_angstrom2": 50.7, "formula": "C160Ga24Ni12O16Sc16", "electron_barrier_eV": 3.46, "hole_barrier_eV": 1.84, "interface_energy_J_per_m2": -5.58, "rough_electron_barriers_at_the_semiconductors_upper_and_lower_faces_from_the_field_in_its_middle_eV": [3.68, 3.24], "k_mesh": [4, 4, 1], "largest_force_eV_per_angstrom": 0.302, "relaxation_settled": true, "thickest_mixed_layer_angstrom": 0.0, "contact_atoms": 52, "contact_atoms_over_3.6_angstrom_from_the_semiconductors": 44, "structure_from_the_learned_potential": {"lattice_angstrom": [[-5.035, 5.035, 0.0], [-2.518, -7.553, 0.0], [-3.182, -0.506, 37.419]], "species": ["Ni", "Ni", "Ga", "Ga", "Ga", "Ga", "Sc", "Sc", "Sc", "Sc", "O", "O", "O", "O", "O", "O", "O", "O", "C", "C", "C", "C", "C", "C", "C", "C", "C", "C", "C", "C", "C", "C", "C", "C", "C", "C", "C", "C", "C", "C", "C", "C", "C", "C", "C", "C", "C", "C", "C", "C", "C", "C", "C", "C", "C", "C", "C", "C", "C", "C", "C", "C", "C", "C", "C", "C", "C", "C", "C", "C", "C", "C", "C", "C", "C", "C", "C", "C", "C", "C", "C", "C", "C", "C", "C", "C", "C", "C", "C", "C", "C", "C", "C", "C", "C", "C", "C", "C", "C", "C", "C", "C", "C", "C", "C", "C", "C", "C", "C", "C", "C", "C", "C", "C", "C", "C", "C", "C", "C", "C", "C", "C", "C", "C", "C", "C", "C", "C", "C", "C", "C", "C", "C", "C", "C", "C", "C", "C", "C", "C", "C", "C", "C", "C", "C", "C", "C", "C", "C", "C", "C", "C", "C", "C", "C", "C", "C", "C", "C", "C", "C", "C", "C", "C", "C", "C", "C", "C", "C", "C", "C", "C", "C", "C", "C", "C", "C", "C", "O", "O", "O", "O", "O", "O", "O", "O", "Sc", "Sc", "Sc", "Sc", "Ga", "Ga", "Ga", "Ga", "Ni", "Ni", "Ni", "Ni", "Ga", "Ga", "Ga", "Ga", "Sc", "Sc", "Sc", "Sc", "Ga", "Ga", "Ga", "Ga", "Ni", "Ni", "Ni", "Ni", "Ga", "Ga", "Ga", "Ga", "Sc", "Sc", "Sc", "Sc", "Ga", "Ga", "Ga", "Ga", "Ni", "Ni"], "cartesian_positions_angstrom": [[-6.321, -2.781, -14.875], [-5.066, 0.978, -14.721], [-5.749, 3.385, -14.467], [-4.446, -1.462, -14.323], [-1.935, -5.507, -14.292], [-3.31, 2.509, -14.154], [-3.798, 0.096, -12.162], [-3.795, -5.104, -12.116], [-6.265, -2.399, -12.115], [-1.328, -2.591, -11.981], [-2.52, -1.208, -11.086], [-5.03, -1.193, -11.065], [-2.554, -3.855, -11.046], [-2.533, 1.291, -11.033], [-5.036, 1.27, -11.016], [-2.537, -6.323, -11.027], [-5.012, 3.77, -11.007], [-5.028, -3.712, -11.004], [-2.494, -0.813, -9.765], [-5.016, 3.814, -9.74], [-5.026, -3.792, -9.739], [-5.027, -0.809, -9.735], [-2.527, -4.243, -9.724], [-2.504, 0.847, -9.725], [-5.038, 0.828, -9.707], [-2.518, -5.895, -9.712], [-6.28, -3.76, -8.952], [-1.245, -1.202, -8.948], [-3.78, -3.847, -8.928], [-3.754, -1.158, -8.918], [-6.302, 1.17, -8.901], [-3.773, 1.168, -8.888], [-6.279, -1.176, -8.898], [-1.255, 1.255, -8.89], [-3.758, -2.492, -8.075], [-1.269, -2.531, -8.07], [-3.78, 2.48, -8.039], [-6.283, -2.481, -8.03], [-1.194, 0.018, -7.973], [-3.822, -5.059, -7.969], [-3.761, -0.0, -7.921], [-6.294, -0.004, -7.923], [-2.512, -2.521, -7.16], [-5.038, 2.51, -7.154], [-5.024, -2.507, -7.156], [-7.523, -2.512, -7.105], [-2.534, 2.512, -7.112], [-2.491, -0.001, -7.084], [-2.527, -5.042, -7.08], [-5.025, -0.001, -7.064], [-5.026, 3.768, -6.246], [-5.04, -3.771, -6.245], [-2.51, -1.272, -6.239], [-2.528, -3.766, -6.228], [-5.031, 1.266, -6.22], [-5.024, -1.266, -6.218], [-2.523, 1.26, -6.212], [-2.516, -6.298, -6.205], [-3.778, 3.785, -5.346], [-1.253, -1.268, -5.349], [-3.784, -3.771, -5.338], [-3.775, 1.257, -5.324], [-1.256, -3.77, -5.34], [-3.767, -1.268, -5.331], [-1.262, 1.264, -5.328], [-6.286, -1.264, -5.335], [-3.772, 2.523, -4.452], [-3.778, -5.034, -4.444], [-3.777, -0.004, -4.442], [-1.263, -2.52, -4.45], [-6.298, -2.514, -4.45], [-1.261, -0.001, -4.454], [-6.289, -0.0, -4.453], [-3.774, -2.521, -4.442], [-2.518, -5.036, -3.561], [-2.518, -2.518, -3.561], [-2.518, 0.0, -3.561], [-5.036, -2.518, -3.561], [-5.036, 0.0, -3.561], [-5.036, 2.518, -3.561], [-2.518, -7.553, -3.561], [-5.036, -5.036, -3.561], [-2.518, -3.777, -2.67], [-2.518, -1.259, -2.67], [-2.518, 1.259, -2.67], [-5.036, -1.259, -2.67], [-5.036, 1.259, -2.67], [-5.036, 3.777, -2.67], [-2.518, -6.294, -2.67], [-5.036, -3.777, -2.67], [-6.294, -1.259, -1.78], [-6.294, 1.259, -1.78], [-1.259, -1.259, -1.78], [-3.777, -3.777, -1.78], [-3.777, -1.259, -1.78], [-3.777, 1.259, -1.78], [-6.294, -3.777, -1.78], [-1.259, 1.259, -1.78], [-6.294, 0.0, -0.89], [-1.259, -2.518, -0.89], [-1.259, 0.0, -0.89], [-3.777, -2.518, -0.89], [-3.777, 0.0, -0.89], [-3.777, 2.518, -0.89], [-6.294, -2.518, -0.89], [-3.777, -5.036, -0.89], [-5.036, -2.518, 0.0], [-5.036, 0.0, 0.0], [-5.036, 2.518, 0.0], [-2.518, -5.036, 0.0], [-2.518, -2.518, 0.0], [-2.518, 0.0, 0.0], [-5.036, -5.036, 0.0], [-2.518, -7.553, 0.0], [-5.036, -1.259, 0.89], [-5.036, 1.259, 0.89], [-5.036, 3.777, 0.89], [-2.518, -3.777, 0.89], [-2.518, -1.259, 0.89], [-2.518, 1.259, 0.89], [-5.036, -3.777, 0.89], [-2.518, -6.294, 0.89], [-3.777, -3.777, 1.78], [-3.777, -1.259, 1.78], [-3.777, 1.259, 1.78], [-6.294, -1.259, 1.78], [-6.294, 1.259, 1.78], [-1.259, -1.259, 1.78], [-1.259, 1.259, 1.78], [-6.294, -3.777, 1.78], [-3.777, -2.518, 2.67], [-3.777, 0.0, 2.67], [-3.777, 2.518, 2.67], [-6.294, 0.0, 2.67], [-1.259, -2.518, 2.67], [-1.259, 0.0, 2.67], [-3.777, -5.036, 2.67], [-6.294, -2.518, 2.67], [-2.518, -5.036, 3.561], [-2.518, -2.518, 3.561], [-2.518, 0.0, 3.561], [-5.036, -2.518, 3.561], [-5.036, 0.0, 3.561], [-5.036, 2.518, 3.561], [-2.518, -7.553, 3.561], [-5.036, -5.036, 3.561], [-5.034, -3.779, 4.43], [-2.513, -6.297, 4.43], [-5.032, 1.257, 4.434], [-2.515, -1.26, 4.435], [-5.035, -1.255, 4.463], [-5.033, 3.778, 4.47], [-2.515, -3.774, 4.464], [-2.515, 1.262, 4.462], [-6.233, -3.77, 5.343], [-6.347, -1.256, 5.337], [-3.827, -3.775, 5.337], [-3.722, -6.294, 5.337], [-3.827, 1.266, 5.338], [-6.239, 1.26, 5.334], [-3.72, -1.256, 5.339], [-1.315, -1.255, 5.342], [-6.285, -2.509, 6.245], [-6.287, -0.0, 6.24], [-3.77, -2.517, 6.244], [-3.771, 2.523, 6.246], [-3.768, -5.034, 6.24], [-1.255, -2.516, 6.245], [-3.768, 0.009, 6.247], [-1.248, 0.002, 6.245], [-5.02, -2.117, 7.07], [-5.032, 2.924, 7.074], [-5.025, 4.629, 7.072], [-2.509, 2.119, 7.07], [-2.511, -2.929, 7.071], [-2.504, -4.639, 7.068], [-2.504, 0.417, 7.072], [-5.026, -0.404, 7.079], [-5.041, -2.506, 8.392], [-2.527, -5.028, 8.391], [-5.08, 2.57, 8.403], [-2.55, 2.494, 8.399], [-0.034, -0.045, 8.403], [-2.54, -2.558, 8.4], [-5.062, -0.036, 8.405], [-2.556, 0.057, 8.404], [-3.83, -3.813, 9.37], [-1.397, -1.228, 9.378], [-6.343, -1.312, 9.396], [-3.908, 1.305, 9.403], [-3.817, -0.523, 11.636], [-6.362, 0.485, 11.633], [-5.054, 4.168, 11.768], [-5.143, -4.198, 11.776], [-5.764, -1.852, 12.153], [-4.451, 1.824, 12.155], [-1.96, -0.665, 13.057], [-3.189, -4.44, 13.054], [-3.858, -2.3, 13.626], [-2.578, 1.482, 13.658], [-1.32, -2.805, 13.65], [-2.588, -6.585, 13.683], [-3.848, 3.735, 14.406], [-5.096, -0.029, 14.336], [-3.213, -4.437, 15.665], [-1.954, -0.662, 15.664], [-3.23, 1.591, 16.342], [-4.492, -2.183, 16.306], [-5.714, 2.117, 16.334], [-6.969, -1.655, 16.332], [-5.094, -0.032, 17.026], [-3.838, 3.744, 17.046], [-2.597, -2.541, 17.747], [-1.317, 1.227, 17.762], [-4.455, -4.187, 18.479], [-3.188, -0.388, 18.462], [-1.97, -4.69, 18.45], [-0.717, -0.932, 18.445], [-4.475, 1.849, 19.139], [-5.72, -1.915, 19.087], [-1.28, 1.245, 20.443], [-2.585, -2.546, 20.413], [-3.851, -0.246, 21.135], [-5.105, -4.096, 21.225], [-6.371, 0.257, 21.165], [-5.096, 3.97, 21.037], [-5.802, -1.916, 21.648], [-4.572, 1.868, 21.842]]}, "structure_relaxed_in_r2scan": {"lattice_angstrom": [[-5.035, 5.035, 0.0], [-2.518, -7.553, 0.0], [-3.11, -0.524, 37.338]], "species": ["Ni", "Ni", "Ga", "Ga", "Ga", "Ga", "Sc", "Sc", "Sc", "Sc", "O", "O", "O", "O", "O", "O", "O", "O", "C", "C", "C", "C", "C", "C", "C", "C", "C", "C", "C", "C", "C", "C", "C", "C", "C", "C", "C", "C", "C", "C", "C", "C", "C", "C", "C", "C", "C", "C", "C", "C", "C", "C", "C", "C", "C", "C", "C", "C", "C", "C", "C", "C", "C", "C", "C", "C", "C", "C", "C", "C", "C", "C", "C", "C", "C", "C", "C", "C", "C", "C", "C", "C", "C", "C", "C", "C", "C", "C", "C", "C", "C", "C", "C", "C", "C", "C", "C", "C", "C", "C", "C", "C", "C", "C", "C", "C", "C", "C", "C", "C", "C", "C", "C", "C", "C", "C", "C", "C", "C", "C", "C", "C", "C", "C", "C", "C", "C", "C", "C", "C", "C", "C", "C", "C", "C", "C", "C", "C", "C", "C", "C", "C", "C", "C", "C", "C", "C", "C", "C", "C", "C", "C", "C", "C", "C", "C", "C", "C", "C", "C", "C", "C", "C", "C", "C", "C", "C", "C", "C", "C", "C", "C", "C", "C", "C", "C", "C", "C", "O", "O", "O", "O", "O", "O", "O", "O", "Sc", "Sc", "Sc", "Sc", "Ga", "Ga", "Ga", "Ga", "Ni", "Ni", "Ni", "Ni", "Ga", "Ga", "Ga", "Ga", "Sc", "Sc", "Sc", "Sc", "Ga", "Ga", "Ga", "Ga", "Ni", "Ni", "Ni", "Ni", "Ga", "Ga", "Ga", "Ga", "Sc", "Sc", "Sc", "Sc", "Ga", "Ga", "Ga", "Ga", "Ni", "Ni"], "cartesian_positions_angstrom": [[-6.377, -2.776, -14.837], [-5.163, 1.018, -14.665], [-5.769, 3.408, -14.446], [-4.549, -1.373, -14.357], [-1.994, -5.492, -14.276], [-3.364, 2.496, -14.106], [-3.795, 0.095, -12.174], [-3.826, -5.08, -12.1], [-6.27, -2.408, -12.094], [-1.301, -2.575, -11.973], [-2.518, -1.201, -11.086], [-5.029, -1.196, -11.059], [-2.545, -3.837, -11.053], [-2.525, 1.265, -11.04], [-5.037, 1.245, -11.02], [-2.54, -6.306, -11.04], [-5.021, 3.759, -11.045], [-5.032, -3.722, -11.046], [-2.496, -0.819, -9.764], [-5.03, 3.795, -9.745], [-5.03, -3.794, -9.745], [-5.037, -0.826, -9.735], [-2.526, -4.224, -9.735], [-2.499, 0.852, -9.729], [-5.037, 0.831, -9.714], [-2.524, -5.897, -9.726], [-6.29, -3.774, -8.974], [-1.244, -1.212, -8.945], [-3.784, -3.827, -8.937], [-3.762, -1.179, -8.926], [-6.302, 1.174, -8.908], [-3.772, 1.176, -8.898], [-6.292, -1.175, -8.903], [-1.255, 1.258, -8.891], [-3.754, -2.5, -8.079], [-1.276, -2.536, -8.073], [-3.779, 2.486, -8.058], [-6.274, -2.482, -8.053], [-1.21, 0.011, -7.986], [-3.828, -5.049, -7.983], [-3.763, -0.007, -7.94], [-6.299, 0.001, -7.93], [-2.515, -2.516, -7.156], [-5.039, 2.508, -7.165], [-5.018, -2.508, -7.158], [-7.529, -2.512, -7.128], [-2.536, 2.512, -7.119], [-2.499, 0.004, -7.093], [-2.536, -5.04, -7.095], [-5.028, -0.002, -7.076], [-5.029, 3.771, -6.257], [-5.041, -3.772, -6.247], [-2.504, -1.264, -6.234], [-2.53, -3.772, -6.236], [-5.041, 1.264, -6.226], [-5.036, -1.264, -6.22], [-2.521, 1.259, -6.212], [-2.516, -6.297, -6.219], [-3.78, 3.776, -5.355], [-1.25, -1.267, -5.349], [-3.781, -3.77, -5.345], [-3.782, 1.264, -5.334], [-1.265, -3.766, -5.343], [-3.771, -1.267, -5.344], [-1.257, 1.256, -5.331], [-6.297, -1.264, -5.33], [-3.774, 2.521, -4.451], [-3.776, -5.035, -4.45], [-3.777, -0.002, -4.451], [-1.258, -2.518, -4.449], [-6.296, -2.523, -4.451], [-1.26, -0.006, -4.451], [-6.293, 0.005, -4.451], [-3.777, -2.517, -4.45], [-2.518, -5.036, -3.561], [-2.518, -2.518, -3.561], [-2.518, 0.0, -3.561], [-5.036, -2.518, -3.561], [-5.036, 0.0, -3.561], [-5.036, 2.518, -3.561], [-2.518, -7.553, -3.561], [-5.036, -5.036, -3.561], [-2.518, -3.777, -2.67], [-2.518, -1.259, -2.67], [-2.518, 1.259, -2.67], [-5.036, -1.259, -2.67], [-5.036, 1.259, -2.67], [-5.036, 3.777, -2.67], [-2.518, -6.294, -2.67], [-5.036, -3.777, -2.67], [-6.294, -1.259, -1.78], [-6.294, 1.259, -1.78], [-1.259, -1.259, -1.78], [-3.777, -3.777, -1.78], [-3.777, -1.259, -1.78], [-3.777, 1.259, -1.78], [-6.294, -3.777, -1.78], [-1.259, 1.259, -1.78], [-6.294, 0.0, -0.89], [-1.259, -2.518, -0.89], [-1.259, 0.0, -0.89], [-3.777, -2.518, -0.89], [-3.777, 0.0, -0.89], [-3.777, 2.518, -0.89], [-6.294, -2.518, -0.89], [-3.777, -5.036, -0.89], [-5.036, -2.518, 0.0], [-5.036, 0.0, 0.0], [-5.036, 2.518, 0.0], [-2.518, -5.036, 0.0], [-2.518, -2.518, 0.0], [-2.518, 0.0, 0.0], [-5.036, -5.036, 0.0], [-2.518, -7.553, 0.0], [-5.036, -1.259, 0.89], [-5.036, 1.259, 0.89], [-5.036, 3.777, 0.89], [-2.518, -3.777, 0.89], [-2.518, -1.259, 0.89], [-2.518, 1.259, 0.89], [-5.036, -3.777, 0.89], [-2.518, -6.294, 0.89], [-3.777, -3.777, 1.78], [-3.777, -1.259, 1.78], [-3.777, 1.259, 1.78], [-6.294, -1.259, 1.78], [-6.294, 1.259, 1.78], [-1.259, -1.259, 1.78], [-1.259, 1.259, 1.78], [-6.294, -3.777, 1.78], [-3.777, -2.518, 2.67], [-3.777, 0.0, 2.67], [-3.777, 2.518, 2.67], [-6.294, 0.0, 2.67], [-1.259, -2.518, 2.67], [-1.259, 0.0, 2.67], [-3.777, -5.036, 2.67], [-6.294, -2.518, 2.67], [-2.518, -5.036, 3.561], [-2.518, -2.518, 3.561], [-2.518, 0.0, 3.561], [-5.036, -2.518, 3.561], [-5.036, 0.0, 3.561], [-5.036, 2.518, 3.561], [-2.518, -7.553, 3.561], [-5.036, -5.036, 3.561], [-5.034, -3.777, 4.433], [-2.514, -6.295, 4.433], [-5.034, 1.259, 4.433], [-2.517, -1.258, 4.433], [-5.034, -1.258, 4.467], [-5.034, 3.777, 4.467], [-2.515, -3.777, 4.465], [-2.517, 1.259, 4.466], [-6.238, -3.776, 5.342], [-6.347, -1.261, 5.342], [-3.828, -3.776, 5.339], [-3.721, -6.29, 5.34], [-3.829, 1.259, 5.341], [-6.239, 1.259, 5.341], [-3.72, -1.257, 5.342], [-1.314, -1.256, 5.34], [-6.292, -2.519, 6.25], [-6.286, -0.002, 6.245], [-3.77, -2.518, 6.245], [-3.771, 2.517, 6.248], [-3.77, -5.032, 6.247], [-1.255, -2.515, 6.244], [-3.772, 0.003, 6.25], [-1.252, 0.004, 6.248], [-5.027, -2.122, 7.07], [-5.032, 2.92, 7.072], [-5.034, 4.629, 7.078], [-2.509, 2.12, 7.076], [-2.511, -2.926, 7.07], [-2.507, -4.644, 7.076], [-2.511, 0.41, 7.079], [-5.028, -0.404, 7.078], [-5.049, -2.502, 8.387], [-2.538, -5.026, 8.395], [-5.085, 2.555, 8.392], [-2.542, 2.5, 8.398], [-0.038, -0.043, 8.403], [-2.547, -2.548, 8.39], [-5.061, -0.036, 8.396], [-2.549, 0.053, 8.404], [-3.827, -3.782, 9.385], [-1.389, -1.256, 9.389], [-6.352, -1.308, 9.396], [-3.89, 1.3, 9.402], [-3.845, -0.566, 11.569], [-6.347, 0.492, 11.591], [-5.039, 4.149, 11.723], [-5.145, -4.216, 11.729], [-5.759, -1.884, 12.078], [-4.442, 1.818, 12.079], [-1.973, -0.659, 12.986], [-3.184, -4.456, 13.004], [-3.852, -2.308, 13.554], [-2.584, 1.483, 13.586], [-1.31, -2.802, 13.562], [-2.581, -6.603, 13.6], [-3.838, 3.734, 14.349], [-5.1, -0.039, 14.27], [-3.207, -4.436, 15.596], [-1.967, -0.685, 15.579], [-3.231, 1.568, 16.277], [-4.492, -2.197, 16.262], [-5.711, 2.118, 16.271], [-6.972, -1.66, 16.274], [-5.103, -0.039, 16.966], [-3.825, 3.731, 16.983], [-2.589, -2.553, 17.7], [-1.322, 1.213, 17.697], [-4.45, -4.19, 18.426], [-3.196, -0.392, 18.402], [-1.969, -4.709, 18.406], [-0.711, -0.949, 18.38], [-4.47, 1.846, 19.098], [-5.727, -1.933, 19.062], [-1.286, 1.229, 20.374], [-2.564, -2.559, 20.366], [-3.833, -0.256, 21.095], [-5.103, -4.12, 21.179], [-6.382, 0.234, 21.16], [-5.085, 3.969, 21.0], [-5.762, -1.932, 21.599], [-4.57, 1.855, 21.79]]}}], "notes_on_the_results": {"notes": ["the search could add or remove atoms at the chemical potentials given, as if from a reservoir, and the interface energy includes what that gained; had the two crystals been their only source, with pure elements left over, the same cells would give −4.41 J/m², or less if those elements reacted in turn"]}, "run_times": ["structure search with the learned potential PET-MAD, 2 runs (189 to 228 atoms): 1,323 to 1,941 s each on 16 vCPUs (AMD EPYC).", "r²SCAN relaxation in our DFT code (228 atoms): 506 s on 16 vCPUs (Intel Xeon).", "r²SCAN single point in our DFT code (228 atoms): 1,022 s on 16 vCPUs (Intel Xeon)."]}